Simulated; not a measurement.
{"formula": "Sr2RhIr3As4", "space_group": "P-4m2", "property": "band gap", "method": {"name": "HSE06, without phonons or spin–orbit coupling", "program": "dft", "known_error": "In our tests HSE06 closed several narrow gaps, of up to 0.3 eV, and an optical one of 0.75 eV. A zero can also be false where the real crystal has a lower symmetry."}, "notes": ["The run keeps the crystal's symmetry, so it could miss a gap that needs orbitals or charges to order.", "An atomic sphere holds only a third to three quarters of a 4d or 5d ion's spin."], "caution": "The crystal's structure or ground state is in some doubt; see the notes after the results.", "values": {"band_gap_eV": 0.0, "sizes_of_the_largest_moments_within_atomic_spheres_μB": {"Rh": 0.39, "Ir": 0.22}}, "structure": {"cell": {"a": 4.357, "c": 9.911}, "sites": [["Sr", "2g", 0, 0.5, 0.257], ["Rh", "1a", 0, 0, 0], ["Ir", "1b", 0.5, 0.5, 0], ["Ir", "2g", 0, 0.5, 0.6159], ["As", "1c", 0.5, 0.5, 0.5], ["As", "1d", 0, 0, 0.5], ["As", "2g", 0, 0.5, 0.867]], "relaxed_in": "r²SCAN", "starting_structure": "a calculated one from the Alexandria database"}, "ground_state": {"method": "r²SCAN", "program": "dft", "energy_above_hull_meV_per_atom": 43, "band_gap_eV": 0.0, "band_gap_with_spin_orbit_eV": 0.0, "magnetic_order": "ferromagnetic", "kind_of_order_is_decided_in_this_method": false}, "notes_on_the_results": {"notes": ["Neither spin has a gap at the Fermi level in HSE06.", "The remaining notes are on the crystal's structure and ground state.", "The magnetic order is undecided, since the lowest states are too close to rank with confidence. DFT often gives a metal weak moments that the real one lacks, so this one's may not be real."]}, "run_times": {"this_property": ["HSE06 single point with band energies (10 atoms, 72 k-points, bands at 6 k-points, spin-polarised): 80 s on 16 vCPUs (AMD EPYC)."]}}